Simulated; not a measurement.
{"formula": "Y2(SeO3)3", "space_group": "P6_3/m", "property": "refractive index and optical absorption", "method": {"name": "r²SCAN by independent particles, moved to HSE06's gap, without excitons, local fields, phonons or spin–orbit coupling", "program": "dft", "known_error": "In our tests on 54 crystals with direct gaps over 1.2 eV, it missed the refractive index measured below the gap by 3% on average, while Abbe numbers were about a quarter too high, and absorption near the edge was often only half the measured."}, "notes": ["The onsets share the error of HSE06's gap. In our tests on 19 crystals other than halides to which it gave over 6 eV, HSE06 missed the measured gap, mostly an edge of absorption, by 0.65 eV on average, and was usually too narrow.", "The remaining notes are on the crystal's structure and ground state.", "The gap in r²SCAN is typically 20 to 30% too narrow, by our tests."], "caution": "The crystal's structure or ground state is in some doubt; see the notes after the results.", "values": {"refractive_index_at_long_wavelengths": 1.7, "electronic_permittivity": 2.9, "refractive_index_at_589_nm": 1.73, "refractive_index_at_589_nm_by_polarisation": {"across c": 1.7, "along c": 1.78}, "birefringence_at_long_wavelengths": 0.077, "birefringence_at_589_nm": 0.081, "abbe_number": 41, "onset_of_direct_absorption_at_1_per_μm_eV": 6.36, "onset_above_band_gap_eV": 0.14, "onset_of_direct_absorption_at_10_per_μm_eV": 6.53, "direct_absorption_at_589_nm_per_μm": 0, "efficiency_of_an_ideal_solar_cell_0.5_μm_thick_by_direct_absorption_percent": 0.0}, "structure": {"cell": {"a": 8.57, "c": 8.173}, "sites": [["Y", "4f", "1/3", "2/3", 0.0388], ["Se", "6h", 0.297, 0.0279, 0.25], ["O", "6h", 0.1403, 0.4916, 0.25], ["O", "12i", 0.1503, 0.7334, 0.5884]], "relaxed_in": "r²SCAN", "starting_structure": "a guess, made by putting other elements into another crystal's structure, and relaxing or resizing it with learned potentials"}, "ground_state": {"method": "r²SCAN", "program": "dft", "energy_above_hull_meV_per_atom": 48, "magnetic_order": "none"}, "notes_on_the_results": {"notes": ["Every transition is moved up by 1.05 eV, which makes the least direct gap 6.35 eV, as in HSE06. The band gap in HSE06 is 6.22 eV, and without phonons nothing is absorbed between the two.", "The transition across r²SCAN's least direct gap, at M, is weak: its Kane energy 2|p|²/m is 0.08 eV, as a mean over polarisations (0.12 across c and 0.00 along c). The first transition at that point whose mean Kane energy is 1 eV or more lies 0.38 eV higher.", "Some polarisation reaches 1 per μm at 6.35 eV, and at 6.51 eV all of them do, a spread of 0.15 eV. By axis, it is first reached at 6.35 eV across c and 6.51 eV along c.", "Up to 13 eV, the mean ε₂, smoothed by 0.1 eV, has peaks of 3.7 at 7.6 eV, 4.0 at 9.0 eV and 3.6 at 12.0 eV.", "The remaining notes are on the crystal's structure and ground state.", "The crystal lies 48 meV per atom above another structure of this formula, one built by analogy with a form of Ho₂Se₃O₉, in space group P-1."]}, "run_times": {"this_property": ["HSE06 single point with band energies (28 atoms, 3×3×3 k-mesh, bands at 4 k-points): 44 s on 16 vCPUs (AMD EPYC).", "r²SCAN single point with independent-particle optics (28 atoms, 4×4×4 k-mesh, 246 bands, k·p interpolation between the k-points): 1.9 min on 4 vCPUs (AMD EPYC).", "r²SCAN single point with independent-particle optics (28 atoms, 4×4×4 k-mesh, 1 k-point for the optics, 81 empty bands): 48 s on 4 vCPUs (AMD EPYC).", "Together these used 22 vCPU-minutes."]}}